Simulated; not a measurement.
{"formula": "SrCaAuGa", "space_group": "Amm2", "property": "relaxed structure and formation energy", "method": {"name": "r²SCAN", "program": "our DFT code", "known_error": "On alloys and other crystals with few anions or none in our tests, it missed measured formation enthalpies by 0.05 eV per atom and volumes by 1.5% on average. Its competing phases and elements may have used any of our builds. Put on one zero, their energies agreed within 0.13 meV per atom in nine of ten, but about one magnetic run in fifty ended in another state."}, "notes": ["A learned potential took the relaxation's first steps, and DFT finished it. No distortion of lower symmetry was looked for, except any that an order of spins or orbitals brings, so the crystal may be unstable against one.", "The values with spin–orbit coupling rest on a further run, with no atom moved. All the others leave it out. In our tests on six compounds, our DFT code and VASP differed by 0.01 eV per atom on average in the coupling's effect on the formation energy.", "The hull is built from a list of measured and predicted phases of these elements, in the same method. Most of those were relaxed by a learned potential and then loosely by DFT, which in a few left the potential's cell as it was.", "In our tests the cohesive energies of 22 transition metals missed by 0.4 eV per atom on average, and a compound carries its elements' errors in proportion.", "The states at the Fermi level are averaged over about 0.1 eV.", "The formation energy is relative to fcc Sr (ferromagnetic in r²SCAN, unlike the real metal; the moments lower that metal by about 8 meV per Sr atom), fcc Ca, fcc Au and α-Ga.", "Our list of phases has no other structure of this formula, so none was compared."], "values": {"formation_energy_eV_per_atom": -0.613, "energy_above_hull_meV_per_atom": 81, "cohesive_energy_eV_per_atom": 3.15, "band_gap_eV": 0.0, "states_at_fermi_level_per_eV_per_atom": 0.81, "unenhanced_sommerfeld_coefficient_mJ_per_K2_per_mol_of_atoms": 1.91, "density_g_per_cm3": 5.82, "volume_Å3_per_atom": 28.15, "magnetic_order": "none", "formation_energy_with_spin_orbit_eV_per_atom": -0.626, "band_gap_with_spin_orbit_eV": 0.0, "states_at_fermi_level_with_spin_orbit_per_eV_per_atom": 0.71, "dimensions_of_bonding": 3, "is_polar": true, "nearest_neighbours_Å": {"Au–Ga": 2.67, "Ca–Au": 3.14, "Sr–Ga": 3.28}, "neighbours": {"Sr": "3 Ga (2 at 3.28 and 1 at 3.30 Å), 4 Au at 3.29 Å and 6 Ca (4 at 3.98 and 2 at 4.00 Å)", "Ca": "3 Au (2 at 3.14 and 1 at 3.49 Å), 4 Ga at 3.24 Å and 6 Sr (4 at 3.98 and 2 at 4.00 Å)", "Au": "2 Ga at 2.67 Å (115° apart), 3 Ca (2 at 3.14 and 1 at 3.49 Å) and 4 Sr at 3.29 Å", "Ga": "2 Au at 2.67 Å (115° apart), 4 Ca at 3.24 Å and 3 Sr (2 at 3.28 and 1 at 3.30 Å)"}, "lowest_mixture_of_other_formulas": [{"formula": "Sr2Ca3Au4", "space_group": "P2_1/c", "share_of_atoms": 0.562, "formation_energy_eV_per_atom": -0.801, "structure_is_from": "Alexandria"}, {"formula": "SrGa2", "space_group": "P6/mmm", "share_of_atoms": 0.229, "formation_energy_eV_per_atom": -0.602, "structure_is_from": "the Materials Project"}, {"formula": "Ca8Ga7", "space_group": "P2_13", "share_of_atoms": 0.117, "formation_energy_eV_per_atom": -0.519, "structure_is_by_analogy": true}, {"formula": "Sr8Ga7", "space_group": "P2_13", "share_of_atoms": 0.091, "formation_energy_eV_per_atom": -0.481, "structure_is_from": "the Materials Project"}], "energy_above_that_mixture_meV_per_atom": 81}, "structure": {"cell": {"a": 4.507, "b": 4.332, "c": 11.534}, "sites": [["Sr", "2a", 0, 0, 0], ["Ca", "2b", 0.5, 0, 0.2867], ["Au", "2b", 0.5, 0, 0.5891], ["Ga", "2a", 0, 0, 0.7139]], "relaxed_in": "r²SCAN", "before_relaxation": {"source": "a calculated one from the Alexandria database", "space_group": "Amm2", "cell": {"a": 4.531, "b": 4.412, "c": 11.536}, "sites": [["Sr", "2a", 0, 0, 0], ["Ca", "2b", 0.5, 0, 0.2875], ["Au", "2b", 0.5, 0, 0.5876], ["Ga", "2a", 0, 0, 0.7139]]}}, "notes_on_the_results": {"notes": ["No moments survive from a start with parallel spins. The first, coarse run had moments, which died in the relaxation."]}, "run_times": {"relaxation_and_ground_state": ["The learned potential PET-MAD, first guess at the structure, which DFT may not use (4 atoms): 10 s on 4 vCPUs (AMD EPYC).", "Our DFT code, r²SCAN single point, 3 runs (4 atoms): from 8 s (270 k-points, light settings) to 14 s (72 k-points, spin-polarised) on 4 vCPUs (AMD EPYC), summing to 34 s.", "Our DFT code, r²SCAN relaxation, 2 runs (4 atoms): 15 s (320 k-points, spin-polarised, 5 steps) and 39 s (1,944 k-points, 8 steps) on 16 vCPUs (AMD EPYC).", "Our DFT code, r²SCAN single point with band energies (4 atoms, 420 k-points, bands at 318 k-points): 18 s on 4 vCPUs (AMD EPYC).", "Our DFT code, r²SCAN single point with density of states (4 atoms, 1,500 k-points): 17 s on 4 vCPUs (AMD EPYC).", "Our DFT code, r²SCAN+SOC single point with density of states (4 atoms, 1,500 k-points): 47 s on 16 vCPUs (AMD EPYC).", "Together these used 32 vCPU-minutes."]}}